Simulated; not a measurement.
{"formula": "CaGa2O(BO3)2", "space_group": "R32", "property": "band gap under pressure", "method": {"name": "r²SCAN, from cells of slightly less and more volume with the shape and atoms relaxed, at 0 K", "program": "dft", "known_error": "In our tests of r²SCAN on nine mostly stiff crystals without moments, the gap's dE/d ln V was on average 1.0 eV from the measured one and its dE/dP 7 meV per GPa, though a soft crystal's error per GPa can be many times that."}, "notes": ["The remaining notes are on the crystal's structure and ground state.", "The gap in r²SCAN is typically 20 to 30% too narrow, by our tests."], "caution": "Some of these results are doubtful; see the notes after them.", "values": {"gap_slope_with_pressure_meV_per_GPa": 37.4, "gap_slope_with_log_volume_eV": -3.86, "least_direct_gap_slope_with_log_volume_eV": -3.96, "hydrostatic_bulk_modulus_GPa": 103}, "structure": {"cell": {"a": 4.85, "c": 24.282}, "sites": [["Ca", "3a", 0, 0, 0], ["Ga", "6c", 0, 0, 0.4282], ["B", "6c", 0, 0, 0.2688], ["O", "3b", 0, 0, 0.5], ["O", "18f", 0.0198, 0.2923, 0.2708]], "relaxed_in": "r²SCAN", "starting_structure": "a calculated one, made by putting other elements into a structure from the Materials Project or the Crystallography Open Database and relaxing it with the learned potential PET-OMat"}, "ground_state": {"method": "r²SCAN", "program": "dft", "energy_above_hull_meV_per_atom": 47, "band_gap_eV": 4.57, "magnetic_order": "none"}, "notes_on_the_results": {"notes": ["With 2% less and more volume (steps of 0.02 in ln V), and the shape and atoms relaxed, the pressure changes by +2.16 and −1.97 GPa, which is a bulk modulus of 103 GPa. Each 1% of volume changes a by 0.30% and c by 0.39%.", "The r²SCAN gap changes by +76 meV when squeezed and by −78 meV when stretched, so dE/d ln V is −3.86 eV and dE/dP is 37.4 meV per GPa.", "The least direct gap changes by +78 meV when squeezed and by −80 meV when stretched, so its dE/d ln V is −3.96 eV and its dE/dP is 38.4 meV per GPa.", "Its elastic constants didn't settle whether the structure is mechanically stable, and these results are for it with its symmetry kept."]}, "run_times": {"this_property": ["r²SCAN relaxation in a fixed cell, 5 runs (12 atoms, 256 k-points): from 9 s (2 steps) to 12 s (4 steps) on 16 vCPUs (AMD EPYC), summing to 51 s.", "r²SCAN single point with band energies, 3 runs (12 atoms, 64 k-points, bands at 26 k-points): 10 to 11 s each on 4 vCPUs (AMD EPYC), summing to 31 s.", "Together these used 16 vCPU-minutes."]}}